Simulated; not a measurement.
{"formula": "SrZr0.25Hf0.75O3", "space_group": "Pnma", "property": "random alloy", "of": {"alloy": "SrZr1-xHfxO3", "x": 0.75}, "method": {"name": "r²SCAN on a special quasirandom cell of 120 atoms, at 0 K and without the entropy of mixing; the gap is HSE06's without spin–orbit coupling, self-consistent on one k-point, plus what a dense mesh adds in the end members, and with degenerate band edges averaged", "program": "The DFT code, and icet 4.0 for the arrangement", "known_error": "In our tests on crystals other than halides to which it gave 4 to 6 eV, HSE06 missed 14 measured band gaps by 0.4 eV on average, nearly always too narrow, and 28 edges of absorption by as much, either way; in 15 alloys, mostly of tetrahedral semiconductors, its bowing was 0.2 eV off on average."}, "notes": ["In our tests two codes' mixing energies differed by up to 1.3 meV per atom, which here would be 0.03 eV in the interaction parameter.", "The distances are means over each shared site's 6 nearest atoms.", "The formation energy is relative to fcc Sr (ferromagnetic in r²SCAN, unlike the real metal; the moments lower that metal by about 8 meV per Sr atom), hcp Hf, ω-Zr (lower in r²SCAN than its usual form) and O₂ molecules.", "Coordinates of k are in the reciprocal axes of the conventional cell."], "caution": "Some of these results are doubtful; see the notes after them.", "structure": {"cell": {"a": 5.808, "b": 8.176, "c": 5.775}, "sites": [["Sr", "4c", 0.0274, 0.25, 0.4941], [{"Zr": 0.25, "Hf": 0.75}, "4a", 0, 0, 0], ["O", "4c", 0.484, 0.25, 0.5706], ["O", "8d", 0.2169, 0.5371, 0.7168]], "relaxed_in": "r²SCAN", "starting_structure": "one between the relaxed SrZrO3 and SrHfO3, both begun in the structure of SrZrO3, which is a measured one from the Crystallography Open Database"}, "values": {"band_gap_eV": 5.66, "band_gap_with_spin_orbit_eV": 5.62, "gap_type": null, "valence_top_at": "near k = (0.5, 0.03, 0.5)", "conduction_bottom_at": "Γ", "least_direct_gap_eV": 5.69, "bowing_at_this_x_eV": 0.32, "end_members_gaps_in_this_structure_eV": {"SrZrO3": 5.31, "SrHfO3": 5.86}, "mixing_energy_meV_per_atom": 0.2, "interaction_parameter_eV_per_shared_site": 0.005, "formation_energy_eV_per_atom": -3.637, "density_g_per_cm3": 7.08, "volume_Å3_per_atom": 13.71, "volume_above_vegards_law_percent": 0.0, "mean_nearest_neighbour_distances_Å": {"Zr–O": 2.1, "Hf–O": 2.08}}, "ground_state": {"method": "r²SCAN", "program": "dft", "energy_above_hull_meV_per_atom": 0}, "notes_on_the_results": {"notes": ["The direct and indirect gaps are too close to tell which is the smaller.", "The gap with spin–orbit coupling is HSE06's, less the 0.04 eV that the coupling takes from r²SCAN's gap in this cell.", "The structure is the supercell's average, in SrZrO3's symmetry, and the atoms lie up to 0.03 Å from its sites. A learned potential took the relaxation's first steps, and DFT finished it.", "Another structure of this formula, one built by analogy with a form of Sr₄Hf₃TiO₁₂, in space group P-1, is level with the crystal, and has nearly the same volume."]}, "run_times": {"this_property": ["r²SCAN single point, 2 runs (20 atoms): 14 s (150 k-points) and 18 s (36 k-points, spin-polarised) on 4 vCPUs.", "r²SCAN relaxation (20 atoms, 36 k-points, 4 steps): 3 s on one H100 GPU.", "r²SCAN single point with band energies, 6 runs: from 7 s (20 atoms, 6 k-points, bands at 3 k-points) to 5.3 min (120 atoms, 1 k-point, bands at 4 k-points) on 4 vCPUs, summing to 6.3 min.", "The learned potential PET-MAD, first guess at the structure, which DFT may not use (20 atoms): 17 s on 4 vCPUs (AMD EPYC).", "r²SCAN single point, 4 runs (20 atoms): from 23 s (48 k-points) to 35 s (150 k-points) on 4 vCPUs (Intel Xeon), summing to 1.9 min.", "r²SCAN relaxation (20 atoms, 36 k-points, 4 steps): 23 s on 4 vCPUs (Intel Xeon).", "r²SCAN relaxation (120 atoms, 2×2×2 k-mesh, 5 steps): 3.2 min on 16 vCPUs (Intel Xeon).", "r²SCAN single point with band energies (20 atoms, 36 k-points, bands at 72 k-points): 11 s on 16 vCPUs (Intel Xeon).", "r²SCAN single point with band energies (20 atoms, 36 k-points, bands at 15 k-points): 23 s on 4 vCPUs (Intel Xeon).", "The learned potential PET-MAD, relaxations of the shaken end members, with the choice of their supercell (120 atoms): 60 s on 4 vCPUs (AMD EPYC).", "HSE06 single point with band energies, 4 runs (20 atoms, bands at 3 k-points): from 18 s (24 k-points) to 72 s (6 k-points) on 16 vCPUs (Intel Xeon), summing to 3.2 min.", "icet and the learned potential PET-MAD, search for a special quasirandom structure, and its relaxation to start DFT from (120 atoms): 46 s on 4 vCPUs (AMD EPYC).", "r²SCAN+SOC single point with band energies, 2 runs (20 atoms, 6 k-points, bands at 3 k-points): 20 to 25 s each on 4 vCPUs (Intel Xeon).", "r²SCAN+SOC single point with band energies (120 atoms, 1 k-point, bands at 2 k-points): 8.7 min on 16 vCPUs (Intel Xeon).", "HSE06 single point with unfolded bands, 2 runs (120 atoms, 1 k-point): 52 min (bands at 2 k-points) and 60 min (bands at 1 k-point) on 16 vCPUs (Intel Xeon).", "Together these used 35 vCPU-hours and 3 s of an H100.", "Its runs, timed or not, include those on its pure end members."]}}